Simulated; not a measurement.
{"formula": "BaDyFe2O5", "space_group": "Pmma", "property": "magnetic ordering temperature, exchange couplings and magnons", "method": {"name": "r²SCAN linear response, with a classical Monte Carlo", "program": "Our DFT code and UppASD 6.0.2"}, "notes": ["The spins are turned slightly, with all the electrons free to relax, and the energy is mapped on E = −Σ J e·e over pairs of unit vectors, so a positive J favours parallel spins.", "The magnons are from linear spin-wave theory without anisotropy.", "The response leaves out the U with which the crystal was relaxed.", "The Curie–Weiss temperature is much rougher than an ordering temperature, and can have the wrong sign where couplings compete.", "A coupling's neighbours are the number of such pairs that an atom of its first site has, on average.", "An element's sites are numbered as they come in the structure.", "The remaining notes are on the crystal's structure and ground state.", "Dy is calculated as trivalent, with its 4f electrons held in the core, so their moment and levels are left out. Its PAW file is pslibrary's, regenerated with an added f projector that was set by agreement with VASP.", "In our tests on oxides, the gap in r²SCAN with a U missed measured ones by 0.5 eV on average, and was about as often too wide as too narrow.", "r²SCAN+U can choose the wrong magnetic order, or give one to a crystal that really has none."], "caution": "The crystal's structure or ground state is in some doubt; see the notes after the results.", "values": {"neel_temperature_without_4f_moments_K": 359, "mean_field_temperature_without_4f_moments_K": 604, "curie_weiss_temperature_without_4f_moments_K": -538, "model_keeps_the_order": true, "magnon_bandwidth_meV": 82, "fastest_magnon_speed_km_per_s": 32, "slowest_magnon_speed_km_per_s": 9.3, "mean_spins_with_what_they_induce_μB": {"Fe1": 4.64, "Fe2": 3.73}, "chief_couplings": [{"pair": "Fe1–Fe2", "distance_Å": 3.59, "neighbours": 1, "spins": "opposed", "J_meV": -13.2}, {"pair": "Fe1–Fe2", "distance_Å": 3.97, "neighbours": 1, "spins": "opposed", "J_meV": -5.6}, {"pair": "Fe1–Fe2", "distance_Å": 4.03, "neighbours": 2, "spins": "opposed", "J_meV": -16.8}, {"pair": "Fe1–Fe1", "distance_Å": 3.84, "neighbours": 2, "spins": "opposed", "J_meV": -58.3}, {"pair": "Fe2–Fe2", "distance_Å": 3.84, "neighbours": 2, "spins": "opposed", "J_meV": -32.0}, {"pair": "Fe2–Fe2", "distance_Å": 5.73, "neighbours": 2, "spins": "parallel", "J_meV": -5.0}]}, "structure": {"cell": {"a": 8.059, "b": 3.843, "c": 7.56}, "sites": [["Ba", "2a", 0, 0, 0], ["Dy", "2c", 0, 0, 0.5], ["Fe", "2f", 0.25, 0.5, 0.2554], ["Fe", "2f", 0.25, 0.5, 0.7306], ["O", "2e", 0.25, 0, 0.315], ["O", "2e", 0.25, 0, 0.6771], ["O", "2f", 0.25, 0.5, 0.0051], ["O", "4j", 0.0126, 0.5, 0.313]], "relaxed_in": "r²SCAN+U (U = 2.5 eV on Fe)", "starting_structure": "a measured one from the Crystallography Open Database"}, "ground_state": {"method": "r²SCAN+U", "program": "our DFT code", "energy_above_hull_meV_per_atom": 16, "magnetic_order_without_4f_moments": "antiferromagnetic"}, "notes_on_the_results": {"notes": ["In this calculation it is an insulator, with a gap of 0.44 eV. That is judged on a k-mesh, between whose points so narrow a gap may close. The moment on O3 (0.15 μB) counts as induced, and not as a spin. Induced moments are by Hirshfeld's partitioning. The 4f spins of Dy are left out, since those electrons are held in the core. So these results are for the other spins alone. In the real crystal the 4f spins couple to those, which can change the order, its temperature and its magnons, most where the other spins' own couplings are weak.", "All of one atom's couplings add up to: Fe1 +182, Fe2 +107 meV. In such a sum each counts as positive where it favours this order. The model fades them out between 7 and 14 Å, and each sum is of the faded ones, though the chief couplings are given whole. In the model, parallel spins lie 141 meV per spin above this order, with the structure held.", "In the model this order is stable against every small turn, so no spiral, canting or other order lies lower.", "The response is on a k-mesh of 54 points, with a smearing of 0.05 eV.", "With the same couplings, quantum spins that all had one S would have mean-field and Curie–Weiss temperatures (S + 1)/S times as large as these classical ones. But the model's moments differ in size, and if the real spins do too, no such factor holds.", "For Cr, Mn, Fe and Ni, r²SCAN's couplings are usually too strong (judging by Alaei et al., arXiv:2504.15764). Classical spins order too low, which partly hides that in the temperature.", "The remaining notes are on the crystal's structure and ground state.", "The lowest calculated mixture of competing phases rests on the fitted energy of Fe, with which that metal's compounds are usually off by 0.1 eV for each of its atoms, and seldom by over 0.3. Alloys and other metal-rich compounds of Fe are left out in r²SCAN+U, and one of them might lower the mixture."]}, "run_times": {"this_property": ["Our DFT code, r²SCAN single point (36 atoms, 36 k-points, spin-polarised, light settings): 37 s on 16 vCPUs (AMD EPYC).", "Our DFT code, r²SCAN single point with exchange couplings (36 atoms, 54 k-points, spin-polarised): 4.1 min on 16 vCPUs (Intel Xeon).", "UppASD, classical Heisenberg Monte Carlo temperature scan with the model's ground state and spin waves (8 spins and 752 couplings per cell, supercells of some thousands of spins): 2.2 min on 2 vCPUs (AMD EPYC).", "Together these used 80 vCPU-minutes."]}}